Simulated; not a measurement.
{"formula": "RbFeF4", "space_group": "P4/mbm", "property": "effective masses", "method": {"name": "r²SCAN+U without spin–orbit coupling or phonons, as the bare bands' conductivity masses, averaged over each edge's carriers at 300 K", "program": "The DFT code and BoltzTraP2 26.3.1"}, "notes": ["A carrier's mass is the harmonic mean over directions.", "The distance to the next band is the least at one k-point, among the states within 0.1 eV of the edge.", "The moments are held in their order, which a real crystal may have lost at 300 K. Another order, even of nearly the same energy, can halve or double a heavy mass.", "Values are capped at 50 mₑ. A heavier mass is only rough, and the interpolation's noise can make it far too light.", "These masses can depend strongly on the U, and with the same U two codes differed by a quarter in one of our tests. Real carriers in such a crystal may hop as small polarons, which are left out.", "The remaining notes are on the crystal's structure and ground state.", "A real form can lie above another if it is made at high pressure or temperature. DFT can also misrank two forms, as r²SCAN puts rutile above anatase, and hcp Co above bcc.", "In our tests on five chlorides and bromides, the gap in r²SCAN with a U was up to 1.5 eV too narrow. We have tested no fluoride, whose gap may be several eV too narrow.", "r²SCAN+U can choose the wrong magnetic order, or give one to a crystal that really has none."], "caution": "Some of these results are doubtful; see the notes after them.", "values": {"electron_mass_mₑ": "over 50", "electron_masses_by_direction_mₑ": {"in the ab plane": "over 50", "along c": "over 50"}, "electron_density_of_states_mass_mₑ": 38, "effective_density_of_conduction_states_at_300_K_per_cm3": 5.8e+21, "distance_to_the_next_conduction_band_of_its_spin_eV": 0.0, "hole_mass_mₑ": 5.5, "hole_masses_by_direction_mₑ": {"in the ab plane": 5.2, "along c": 6.5}, "hole_density_of_states_mass_mₑ": 9.9, "effective_density_of_valence_states_at_300_K_per_cm3": 7.8e+20, "distance_to_the_next_valence_band_of_its_spin_eV": 0.0}, "structure": {"cell": {"a": 5.363, "c": 6.443}, "sites": [["Rb", "2c", 0, 0.5, 0.5], ["Fe", "2a", 0, 0, 0], ["F", "4e", 0, 0, 0.2934], ["F", "4g", 0.1868, 0.6868, 0]], "relaxed_in": "r²SCAN+U (U = 2.5 eV on Fe)", "starting_structure": "a calculated one from the Materials Project"}, "ground_state": {"method": "r²SCAN+U", "program": "dft", "energy_above_hull_meV_per_atom": 7, "magnetic_order": "antiferromagnetic"}, "notes_on_the_results": {"notes": ["Electrons: 99 mₑ in the ab plane and over 100000 along c, with a harmonic mean of 150. Their density-of-states mass, with all bands and valleys, is 37.8 mₑ. Two bands of one spin meet at the edge.", "Two bands of one spin meet at the valence top.", "The magnetic cell is twice as large as the crystal's primitive cell. That folds the bands, so the next band can be the same one, brought from another wavevector.", "The remaining notes are on the crystal's structure and ground state.", "The crystal lies 7 meV per atom above another structure of this formula, a measured one (COD 1000439) in space group Pbcm."], "on_the_method": {"known_error": "We have no test on magnets or on bands as narrow as its electrons' and holes', whose masses depend strongly on the functional and the U, and whose real carriers often hop as small polarons."}}, "run_times": {"this_property": ["r²SCAN+U single point with band energies, 5 runs (24 atoms, 100 k-points, spin-polarised): from 11 s (bands at 1 k-point) to 72 s (bands at 320 k-points) on 16 vCPUs (AMD EPYC), summing to 3.2 min.", "BoltzTraP2, band interpolation and Boltzmann transport (24 atoms, 16 bands, 112 irreducible k-points): 6 s on 4 vCPUs (Intel Xeon).", "Together these used 52 vCPU-minutes."]}}